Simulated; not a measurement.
{"step": "CH2OH* → CH2* + OH*", "face": "CoAl(110)", "about": "Part of a network of reactions for the thermal atomic layer deposition of CoAl on itself. The slab was cut from the crystal at rev-vdW-DF2's lattice (a = 2.839 Å), and is 6.2 Å thick, with its lowest 50% of atoms held and Al and Co outermost. It's the face that NiAl and RhAl have lowest in rev-vdW-DF2, and its surface energy is 5% above that of CoAl's own lowest, (210), at the middle of the film's range of chemical potentials. In rev-vdW-DF2's tests of this slab with Cl, CO and an adatom, a finer k-mesh than the energies' moved an energy of adsorption by up to 0.02 eV (0.8%), a wider cell (where the site was the same) by 0.006 eV (0.3%), and more held layers by 0.04 eV (1.9%), where the percentages are of those energies' mean size. The clean slab has no moment in rev-vdW-DF2, but r²SCAN+rVV10 has a magnetic state that is 41 meV an atom lower, which isn't used.", "method": "Plane-wave PAW DFT in our DFT code. rev-vdW-DF2 made the structures and vibrations, from starts that learned potentials proposed, and r²SCAN+rVV10, optB88-vdW and RPBE are single points on those structures. optB88-vdW is close kin to rev-vdW-DF2, so their agreement shows little, and RPBE has no dispersion, so it binds large fragments too weakly. A star marks what is adsorbed. Each fragment is alone in its cell on a clean face, where a film that grows is crowded and rough. Energies are electronic, with no zero-point energy unless they say so. The slab is Al32Co32, with its lowest 32 atoms held, in a cell of 0.91 nm² by 22.5 Å, with a dipole correction. Its k-mesh is 2×2 shifted for structures and 3×3 shifted for energies, which are extrapolated from a Gaussian smearing of 0.2 eV. Each energy had a search for lower electronic states. rev-vdW-DF2's also tested for a magnet, and the other methods have spin only where it found one. Wavenumbers are with the slab held still, so by the reduced mass the stretch of a bond to one of its atoms is too low, by up to about half where that atom is much the lighter. Reactants and products are each at their lowest found, and apart, from runs that aren't among those timed here. Atoms count as bonded within 1.22 times the sum of their covalent radii plus 0.1 Å, and hollows of different stacking aren't told apart.", "search": "The learned potential PET-MAD began 18 scans and 40 guesses with the bonds half made, and refined the lowest, which it also tried at 24 other places. Another learned potential climbed from 32 copies of the lowest tops. DFT tried 3 of the lowest paths, and a lower one may exist. Moves between sites and conformers are taken to be faster than the step. One calculator jumped between all these structures, which is the likely cause of any warning on its trajectory's energy.", "known_errors": ["Against 15 barriers of small molecules on Ru, Rh, Ir and NiAl, derived from measurements (three are those of functionals that match molecular beams, one of them RPBE), the mean absolute error was 0.41 eV (46% of the mean size) in rev-vdW-DF2, 0.50 (55%) in r²SCAN+rVV10, 0.35 (39%) in optB88-vdW and 0.16 (18%) in RPBE. On average rev-vdW-DF2 put the 7 from the gas 0.56 eV (77%) too low, the 5 splittings on the surface 0.29 eV (31%) too low and the 3 recombinations 0.28 eV (22%) too high. In rev-vdW-DF2, 29 differences between them of over 0.2 eV (0.87 on average) were 58% off, and 86% had the right sign. So rev-vdW-DF2 missed our pass mark (0.2 eV and 25%, with differences under 50% off and 85% right in sign). RPBE met it. Trends between faces are barely tested. No measured case had a halogen, a precursor or a large ligand, or was on Mo or a silicide.", "A random 162 steps were searched again on PET-MAD alone, about three times as hard and from another seed. In rev-vdW-DF2 its top was over 0.1 eV lower (about 14% of a typical barrier) in 24, and that much higher in 11. Only 10 of the lower ones were converged saddles that lead to the products, and those were at most 0.5 eV lower.", "As a test of the program alone, VASP made r²SCAN+rVV10 single points on the same structures for 1099 steps of smaller fragments without spin. Its barriers differed from our DFT code's by a mean 0.004 eV (0.6% of their mean size), and by at most 0.03."], "outcome": "The top is a saddle that was converged on DFT's forces, with a negative curvature along its mode. DFT relaxations from its two sides gave the structures before and after it. Those could stop at 0.05 eV/Å, so either may be a shelf and no true minimum.", "top_above_the_reactants_eV": {"rev-vdW-DF2": 0.12, "r²SCAN+rVV10": 0.13, "optB88-vdW": 0.09, "RPBE": 0.12, "range": "0.04 eV, 35% of their mean size (0.04 eV without RPBE)"}, "reaction_energy_eV": {"rev-vdW-DF2": -0.9, "r²SCAN+rVV10": -1.18, "optB88-vdW": -0.9, "RPBE": -0.71, "range": "0.47 eV, 51% of their mean size (0.28 eV without RPBE)", "signs": "agree"}, "rates": {"about": "By transition-state theory, at kT/h over the highest in free energy of the top and the two sides, with no tunnelling, diffusion or count of equivalent paths. Where two fragments meet, a constant is per site, and is to be multiplied by both coverages. The adsorbate's atoms vibrate harmonically on a rigid slab, with imaginary modes and those under 50 cm⁻¹ raised to that, which understates the entropy of what is loosely bound.", "°C": [200, 300, 400], "forward": {"rev-vdW-DF2_zero_point_change_to_the_top_eV": -0.06, "rev-vdW-DF2_prefactor_over_the_top_at_300_°C_per_s": "7.8e+12", "log10_rate_constant_per_s": {"rev-vdW-DF2": [12.3, 12.4, 12.6], "r²SCAN+rVV10": [12.1, 12.3, 12.5], "optB88-vdW": [12.6, 12.7, 12.7], "RPBE": [12.3, 12.4, 12.5], "range": [0.5, 0.4, 0.2], "range_without_RPBE": [0.5, 0.4, 0.2]}}, "backward": {"rev-vdW-DF2_zero_point_change_to_the_top_eV": 0.04, "rev-vdW-DF2_prefactor_over_the_top_at_300_°C_per_s": "2.5e+12", "log10_rate_constant_per_s": {"rev-vdW-DF2": [1.2, 3.1, 4.5], "r²SCAN+rVV10": [-2.0, 0.5, 2.3], "optB88-vdW": [1.5, 3.4, 4.7], "RPBE": [3.1, 4.7, 5.9], "range": [5.1, 4.2, 3.6], "range_without_RPBE": [3.5, 2.9, 2.4]}}}, "in_rev-vdW-DF2": {"apart": {"CH2OH*": "C to 1 Al and 2 Co; H to 1 Co; O to 1 Al", "CH2*": "C to 2 Al and 2 Co; H to 1 Co", "OH*": "O to 1 Al and 2 Co"}, "along_the_path": {"before": {"eV_against_the_top_on_the_structures_mesh": -0.12, "parting_C1–O4_Å": 1.54, "bonded": "C to 1 Al and 2 Co; H to 1 Co; O to 1 Al"}, "top": {"eV_against_the_top_on_the_structures_mesh": 0.0, "parting_C1–O4_Å": 1.89, "bonded": "C to 1 Al and 2 Co; H to 1 Co; O to 1 Al"}, "after": {"eV_against_the_top_on_the_structures_mesh": -0.97, "parting_C1–O4_Å": 3.19, "bonded": "C to 1 Al and 2 Co; H to 1 Co; O to 2 Al and 1 Co"}}, "at_the_top": {"bonds_to_the_slab_Å": {"C1–Co(s)": [1.91, 2.0], "C1–Al(s)": [2.38], "H2–Co(s)": [1.65], "O4–Al(s)": [1.87]}, "own_bonds_Å": {"C1–H2": 1.21, "C1–H3": 1.1, "O4–H5": 0.98}, "bader_charge_e": -0.92, "bader_charges_e": {"C1": -0.41, "H2": 0.02, "H3": 0.09, "O4": -1.16, "H5": 0.54}, "work_function_eV": {"clean": 5.0, "with_it": 4.56}, "d_band_centre_of_the_bonded_atoms_when_clean_eV": -0.72, "largest_move_of_a_slab_atom_Å": 0.24, "wavenumbers_cm-1": "288i 152 208 327 435 506 614 645 733 850 1013 1534 1988 3003 3601", "structure_Å": "C1 0.00 0.00 1.35; H2 -0.79 -0.89 1.54; H3 -0.12 0.52 2.31; O4 1.36 -1.13 2.01; H5 2.00 -0.56 2.48; Al(s) 1.67 -1.22 0.16; Co(s) 0.59 1.07 -0.11; Co(s) -0.91 -1.03 -0.10"}}, "run_times": ["a search for a fragment's poses with the learned potential PET-MAD (69 atoms): 152 s on 16 vCPUs (AMD EPYC).", "a search for a step's saddles with the learned potential PET-MAD (69 atoms): 1,124 s on 16 vCPUs (AMD EPYC).", "rev-vdW-DF2 search for a saddle and its ends in our DFT code, with the learned potential PET-MAD choosing the steps (69 atoms): 666 s on 16 vCPUs (AMD EPYC).", "rev-vdW-DF2 relaxation of a slab in our DFT code (64 atoms): 17 s on 16 vCPUs (AMD EPYC).", "rev-vdW-DF2 single point on a slab in our DFT code, with a search for lower electronic states, 3 runs (64 to 69 atoms): 11 to 408 s each on 16 vCPUs (AMD EPYC).", "r²SCAN+rVV10 single point on a slab in our DFT code, with a search for lower electronic states, 2 runs (64 to 69 atoms): 62 to 122 s each on 16 vCPUs (AMD EPYC).", "optB88-vdW single point on a slab in our DFT code, with a search for lower electronic states, 2 runs (64 to 69 atoms): 23 to 38 s each on 16 vCPUs (AMD EPYC).", "RPBE single point on a slab in our DFT code, with a search for lower electronic states, 2 runs (64 to 69 atoms): 15 to 30 s each on 16 vCPUs (AMD EPYC).", "searches for saddles and their ends with a learned potential, and not DFT (69 atoms): 18 s on one shared H100.", "rev-vdW-DF2 force constants of an adsorbate by finite differences in our DFT code (69 atoms): 288 s on 16 vCPUs (AMD EPYC)."]}